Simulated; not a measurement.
{"formula": "Na2W4O13", "space_group": "P-1", "property": "relaxed structure and formation energy", "method": {"name": "r²SCAN", "program": "our DFT code", "known_error": "On oxides and halides in our tests, it missed measured formation enthalpies by 0.07 eV per atom and volumes by 1% on average. Its competing phases and elements may have used any of our builds. Put on one zero, their energies agreed within 0.13 meV per atom in nine of ten, but about one magnetic run in fifty ended in another state."}, "notes": ["A learned potential took the relaxation's first steps, and DFT finished it. No distortion of lower symmetry was looked for, except any that an order of spins or orbitals brings, so the crystal may be unstable against one.", "The values with spin–orbit coupling rest on a further run, with no atom moved. All the others leave it out. In our tests on six compounds, our DFT code and VASP differed by 0.01 eV per atom on average in the coupling's effect on the formation energy.", "The hull is built from a list of measured and predicted phases of these elements, in the same method. Most of those were relaxed by a learned potential and then loosely by DFT, which in a few left the potential's cell as it was.", "In our tests the cohesive energies of 22 transition metals missed by 0.4 eV per atom on average, and a compound carries its elements' errors in proportion.", "A label such as W1 counts that element's sites, in the structure's order.", "The formation energy is relative to bcc Na, bcc W and O₂ molecules.", "Our list of phases has no other structure of this formula, so none was compared.", "The gap in r²SCAN is typically 20 to 30% too narrow, by our tests."], "structure": {"cell": {"a": 3.865, "b": 8.297, "c": 8.421, "alpha": 95.21, "beta": 103.02, "gamma": 90.48}, "sites": [["Na", "2i", 0.291, 0.8121, 0.5763], ["W", "2i", 0.0313, 0.8664, 0.174], ["W", "2i", 0.1529, 0.4744, 0.196], ["O", "1a", 0, 0, 0], ["O", "2i", 0.0018, 0.6549, 0.0037], ["O", "2i", 0.1527, 0.6869, 0.3077], ["O", "2i", 0.1597, 0.0071, 0.3452], ["O", "2i", 0.1812, 0.3439, 0.3481], ["O", "2i", 0.392, 0.5128, 0.8135], ["O", "2i", 0.4361, 0.1443, 0.8427]], "relaxed_in": "r²SCAN", "before_relaxation": {"source": "a calculated one from the Open Quantum Materials Database", "space_group": "P-1", "cell": {"a": 3.868, "b": 8.278, "c": 8.289, "alpha": 96.18, "beta": 103.14, "gamma": 90.58}, "sites": [["Na", "2i", 0.2976, 0.8106, 0.5859], ["W", "2i", 0.039, 0.871, 0.1801], ["W", "2i", 0.1493, 0.477, 0.2008], ["O", "1a", 0, 0, 0], ["O", "2i", 0.0036, 0.6569, 0.0047], ["O", "2i", 0.156, 0.6929, 0.3176], ["O", "2i", 0.1667, 0.0184, 0.3549], ["O", "2i", 0.1824, 0.3478, 0.3579], ["O", "2i", 0.3895, 0.5103, 0.8088], ["O", "2i", 0.4344, 0.139, 0.8362]]}}, "values": {"formation_energy_eV_per_atom": -2.333, "energy_above_hull_meV_per_atom": 0, "cohesive_energy_eV_per_atom": 6.07, "band_gap_eV": 2.32, "gap_is_direct": false, "least_direct_gap_eV": 2.95, "density_g_per_cm3": 6.27, "volume_Å3_per_atom": 13.79, "magnetic_order": "none", "formation_energy_with_spin_orbit_eV_per_atom": -2.321, "band_gap_with_spin_orbit_eV": 2.3, "least_direct_gap_with_spin_orbit_eV": 2.93, "dimensions_of_bonding": 3, "is_polar": false, "nearest_neighbours_Å": {"W–O": 1.74, "Na–O": 2.35}, "neighbours": {"Na": "6 O at 2.35 to 2.61 Å [distorted NaO₆ trigonal prism]", "W1 and W2": "6 O at 1.74 to 2.29 Å [WO₆ octahedron, uneven bonds, angles 72 to 106°]", "O1": "2 W at 1.90 Å (180° apart)", "O2": "3 W (1 at 1.88, 1 at 2.15 and 1 at 2.29 Å)", "O3": "2 W at 1.92 and 1.95 Å (118° apart) and 1 Na at 2.35 Å", "O4": "1 W at 1.75 Å and 3 Na (1 at 2.47, 1 at 2.52 and 1 at 2.61 Å)", "O5": "1 W at 1.74 Å and 2 Na at 2.42 and 2.46 Å", "O6 and O7": "2 W (1 at 1.78 and 1 at 2.09 to 2.10 Å) (171 to 172° apart)"}, "shortest_distances_of_other_pairs_Å": {"W–W": 3.31, "Na–W": 3.38, "Na–Na": 3.87}, "lowest_mixture_of_other_formulas": [{"formula": "Na2W2O7", "space_group": "Cmce", "share_of_atoms": 0.579, "formation_energy_eV_per_atom": -2.338, "structure_is_from": "the Materials Project"}, {"formula": "WO3", "space_group": "Pbcn", "share_of_atoms": 0.421, "formation_energy_eV_per_atom": -2.313, "structure_is_from": "the Materials Project"}], "energy_above_that_mixture_meV_per_atom": -6}, "measured": ["Measured: band gap 3.1 eV.", "Measured: formation enthalpy -4146 kJ/mol, or -2.262 eV/atom.", "Measured: formation enthalpy -4146 kJ/mol.", "Measured: formation enthalpy -4157.6 kJ/mol (298 K)."], "notes_on_the_results": {"notes": ["Through its 6 O, Na shares edges with 4 Na and 1 W, and corners with 5 W. Through its 6 O, W1 shares edges with 1 Na and 1 W, and corners with 2 Na and 4 W (W–O–W 156 to 180°). Through its 6 O, W2 shares edges with 2 W, and corners with 3 Na and 3 W (W–O–W 156 to 172°).", "The relaxed crystal is itself among the listed phases, one from the Materials Project, and the Materials Project or the COD lists a sample in its space group.", "No moments survive from a start with parallel spins.", "The band gap is indirect, from the zone-boundary point k = (0.5, 0, −0.5) to Γ. The least direct gap lies at Γ. Here k is in the reciprocal axes of the conventional cell."]}, "run_times": {"relaxation_and_ground_state": ["The learned potential PET-MAD, first guess at the structure, which DFT may not use (19 atoms): 21 s on 4 vCPUs (AMD EPYC).", "Our DFT code, r²SCAN single point, 2 runs (19 atoms): 7 s (40 k-points, spin-polarised) and 14 s (160 k-points) on 16 vCPUs (Intel Xeon).", "Our DFT code, r²SCAN single point (19 atoms, 24 k-points): 14 s on 4 vCPUs (Intel Xeon).", "Our DFT code, r²SCAN relaxation (19 atoms, 40 k-points, 6 steps): 14 s on 16 vCPUs (Intel Xeon).", "Our DFT code, r²SCAN single point with band energies, 2 runs (19 atoms, 40 k-points): 12 s (bands at 101 k-points) and 14 s (bands at 29 k-points) on 16 vCPUs (Intel Xeon).", "Our DFT code, r²SCAN+SOC single point with band energies (19 atoms, 24 k-points, bands at 13 k-points): 18 s on 16 vCPUs (Intel Xeon).", "Together these used 23 vCPU-minutes."]}}